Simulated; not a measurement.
{"conductor": "W (bcc)", "boundary": "Σ3 (110) twist boundary", "disorientation_deg": 60, "series": ["The resistance of grain boundaries in W (bcc): twist on (110)", "The resistance of the Σ3 (110) twist boundary in cubic conductors"], "method": "Landauer transmission at zero bias between two semi-infinite perfect crystals, from plane-wave PAW DFT in our DFT code, in r²SCAN, PBEsol, LAK (the meta-GGA of Lebeda, Aschebrock and Kümmel) and PBEsol+SOC (with spin–orbit coupling), all on one structure. The junction's potential comes from a slab of 69 atoms, with about 15 Å or more of each crystal, k-points that span 38 Å or more, a Gaussian smearing of 0.1 eV and no search for lower electronic states. The program then solved that slab again with Fermi–Dirac occupations at 300 K, on k-points that it chose for an error of 1% in the resistance (142 inequivalent ones in r²SCAN, where the table of runs counts the first run's). Each crystal's potential comes from a bulk run of its own. The plane waves fade out smoothly around 330 eV in r²SCAN, 330 eV in PBEsol, 570 eV in LAK and 330 eV in PBEsol+SOC. The conductance per area, G, is averaged over the electrons' energies at 300 K, with the atoms at rest, and is summed over 2,222 inequivalent k-points in r²SCAN, which the program refined. With G₁ and G₂ the perfect crystals' ballistic conductances, the specific resistance is 1/G − (1/G₁ + 1/G₂)/2, a formula that takes the arriving electrons' directions to be randomised. 1 fΩ m² is 10⁻¹⁵ Ω m².", "structure_found_by": "The clean boundary is flat, ordered and at 0 K. 3,055 trials on interatomic potentials, ranked by the learned potential PET-MAD, proposed its forms. r²SCAN relaxed the best in a periodic bicrystal, whose boundaries are about 15 Å apart, and this is the lowest that ended soundly, or the simplest that ties with it. It was then set between two perfect crystals at r²SCAN's lattice, which were held at the offset of that bicrystal's grains, and r²SCAN relaxed the 20 Å between them again, in a slab with about 7 Å or more of each.", "tests": "On 15 ordered grain boundaries in 11 conductors, 25 Å of each crystal in the slab changed the resistance by at most 0.5%. Relaxing a region about 10 Å thicker around each of those boundaries changed its resistance by at most 2%. As a second code, SIESTA with TBtrans repeated 200 of our smaller ordered boundaries in PBEsol, on the same structures and by the same formula. Of those, 95 had a guest, and 183 were drawn at random. It gave no result on 2 more. Our DFT code's whole resistance differed from SIESTA's by a median 1.3%, and by at most 20%.", "lab_check": "This method missed its lab check. As a share of what measured polycrystals show for each boundary crossed, which is itself uncertain by up to twofold, the median resistance of clean coincidence boundaries was about 90% in Al, 20% in Cu and 20% in Ni. Against less certain measurements it was about 50% in Au and 80% in Mo. Aluminium's coherent twin resisted 9 times as much as in its one measurement, in each of two programs. Earlier studies by this method missed too, as real boundaries in bulk metals resisted more than the calculated ones.", "doubts": ["Some of these results are doubtful; see the notes after them."], "results": {"r²SCAN": {"specific_resistance_fOhm_m2": 1.48, "conductance_per_fOhm_m2": 0.3669, "perfect_crystal's_ballistic_conductance_per_fOhm_m2": 0.804, "percent_of_channels_reflected": 54.4, "percent_that_must_reflect_for_want_of_a_channel_at_the_same_wavevector_of_this_cell": 17.0, "program's_estimate_of_the_k_sum's_error_in_the_conductance_percent": 0.7}, "PBEsol": {"specific_resistance_fOhm_m2": 1.33, "conductance_per_fOhm_m2": 0.4063, "perfect_crystal's_ballistic_conductance_per_fOhm_m2": 0.887, "percent_of_channels_reflected": 54.2, "percent_that_must_reflect_for_want_of_a_channel_at_the_same_wavevector_of_this_cell": 19.0, "program's_estimate_of_the_k_sum's_error_in_the_conductance_percent": 0.7}, "LAK": {"specific_resistance_fOhm_m2": 2.0, "conductance_per_fOhm_m2": 0.2916, "perfect_crystal's_ballistic_conductance_per_fOhm_m2": 0.698, "percent_of_channels_reflected": 58.2, "percent_that_must_reflect_for_want_of_a_channel_at_the_same_wavevector_of_this_cell": 16.0, "program's_estimate_of_the_k_sum's_error_in_the_conductance_percent": 0.7}, "PBEsol+SOC": {"specific_resistance_fOhm_m2": 1.63, "conductance_per_fOhm_m2": 0.338, "perfect_crystal's_ballistic_conductance_per_fOhm_m2": 0.751, "percent_of_channels_reflected": 55.0, "percent_that_must_reflect_for_want_of_a_channel_at_the_same_wavevector_of_this_cell": 16.0, "program's_estimate_of_the_k_sum's_error_in_the_conductance_percent": 0.8}}, "range_across_methods_as_percent_of_their_mean": 41.2, "resistivity_that_one_such_boundary_across_a_line_every_10_nm_would_add_uOhm_cm": {"r²SCAN": 14.8, "PBEsol": 13.3, "LAK": 20.0, "PBEsol+SOC": 16.3}, "copper_calculated_likewise": {"boundary": "Σ5 (210)[001] symmetric tilt boundary", "specific_resistance_fOhm_m2": {"r²SCAN": 0.142, "PBEsol": 0.14, "LAK": 0.146}, "this_boundary's_over_that": {"r²SCAN": 10, "PBEsol": 9.5, "LAK": 14}}, "the_boundary": {"about": "In r²SCAN, for the clean boundary in the periodic bicrystal. A bond joins atoms within 3.83 Å. An atom is disturbed if its neighbours lie, as a root mean square, over a tenth of the shortest bond from their places in either grain.", "lattice_constants_A": [3.169, 3.169, 3.169], "energy_J_m2": 0.885, "excess_volume_A3_per_A2": 0.08, "repeat's_area_A2": 21.3, "the_boundary's_plane_is": "no mirror or glide plane", "disturbed_atoms_per_nm2": 28.2, "net_bonds_missing_per_nm2": 9.4, "shortest_distances_A": {"bicrystal": {"W–W": 2.72}, "bulk": {"W–W": 2.74}}}, "its_electrons": {"method": "r²SCAN", "percent_reflected_at_0.15_eV_below_the_Fermi_level_at_it_and_0.15_eV_above": [56, 54, 56], "least_and_most_Bader_charge_e": {"between_the_crystals": {"W": [-0.02, 0.03]}, "in_the_lower_crystal": {"W": 0.01}}}, "structure": {"repeat_in_the_plane_A": [[7.7624, 0.0, 0.0], [0.0, 2.7444, 0.0]], "lower_crystal": {"fills_the_heights_below_A": 3.327, "vectors_A": [[0.0, -2.7444, 0.0], [2.5875, 0.9148, 0.0], [-1.2937, 0.9148, 2.2408]], "atoms_A": [["W", 6.469, 0.915, 6.689]]}, "atoms_between_A": [["W", 0.0, 0.0, 4.445], ["W", 2.587, 0.915, 4.445], ["W", 5.175, 1.83, 4.445], ["W", 6.47, 0.914, 6.689], ["W", 1.293, 1.83, 6.689], ["W", 3.881, 0.0, 6.689], ["W", 2.586, 0.917, 8.926], ["W", 5.177, 1.827, 8.926], ["W", 0.0, 0.0, 8.933], ["W", 3.881, 0.0, 11.152], ["W", 6.471, 0.914, 11.168], ["W", 1.291, 1.83, 11.168], ["W", 5.167, 1.816, 13.38], ["W", 2.596, 0.928, 13.38], ["W", 0.0, 0.0, 13.453], ["W", 3.881, 0.0, 15.693], ["W", 1.285, 0.924, 15.767], ["W", 6.477, 1.82, 15.767], ["W", 2.591, 1.829, 17.977], ["W", 5.172, 0.915, 17.977], ["W", 0.0, 0.0, 17.992], ["W", 3.881, 0.0, 20.209], ["W", 6.467, 1.827, 20.215], ["W", 1.296, 0.917, 20.215], ["W", 5.174, 0.914, 22.458], ["W", 0.0, 0.0, 22.458], ["W", 2.589, 1.83, 22.458]], "upper_crystal": {"fills_the_heights_above_A": 23.576, "vectors_A": [[2.5875, -0.9148, 0.0], [0.0, 2.7444, 0.0], [-1.2937, -0.9148, 2.2408]], "atoms_A": [["W", 6.469, 1.83, 20.214]]}}, "notes_on_the_results": {"doubts": ["In r²SCAN: the program didn't reach its target for the k-points."]}, "run_times": ["r²SCAN relaxation between two leads, in our DFT code (45 atoms): 44 s on 16 vCPUs (AMD EPYC).", "r²SCAN transmission in our DFT code (69 atoms): 1,071 s on 32 vCPUs (AMD EPYC).", "PBEsol transmission in our DFT code (69 atoms): 1,186 s on 32 vCPUs (AMD EPYC).", "LAK transmission in our DFT code (69 atoms): 11,028 s on 32 vCPUs (AMD EPYC).", "PBEsol+SOC transmission in our DFT code (69 atoms): 555 s on one H200."]}